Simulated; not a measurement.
{"formula": "Sr2CaSnSe4", "space_group": "P2/m", "property": "dielectric response", "method": {"name": "r²SCAN perturbation theory for the field, and r²SCAN+rVV10 finite displacements for the vibrations, at 0 K", "program": "dft", "known_error": "In our tests against measurements, in r²SCAN, electronic permittivities of main-group and closed-shell compounds were typically 4% too high (65 crystals), and static ones from 20 to 40 were 16% off (20, mostly measured at room temperature)."}, "notes": ["The indices and the reflectance, at normal incidence, hold well below the gap and above the vibrations, and the polarisability is by Clausius and Mossotti's relation. A single permittivity is a mean over directions, and the single index and the reflectance follow from the mean electronic permittivity. The principal indices are listed lowest first, and the birefringence is their spread.", "Tensors have x along a and y in the plane of a and b, and a Born tensor is that of the atom at its site's listed position, with a row for each direction of the field. An element's sites are numbered in the structure's order.", "The listed frequencies are harmonic, at Γ and transverse, with each degenerate set given once. Stability away from Γ wasn't calculated.", "The values leave out spin–orbit coupling.", "The remaining notes are on the crystal's structure and ground state.", "The gap in r²SCAN+rVV10 is typically 20 to 30% too narrow, by our tests."], "values": {"static_permittivity": 22.5, "electronic_permittivity": 6.46, "ionic_permittivity": 16.0, "refractive_index": 2.54, "principal_refractive_indices": [2.489, 2.541, 2.592], "birefringence": 0.103, "reflectance_below_the_gap": 0.189, "electronic_polarisability_Å3_per_formula_unit": 35.2, "static_permittivity_tensor": [[17.3, 0, -2.0], [0, 32.4, 0], [-2.0, 0, 17.7]], "electronic_permittivity_tensor": [[6.24, 0, -0.1], [0, 6.72, 0], [-0.1, 0, 6.42]], "born_charges_e": [{"site": "Sr1", "mean": 2.65, "tensor": [[2.9, 0, 0.14], [0, 2.25, 0], [0.16, 0, 2.81]]}, {"site": "Sr2", "mean": 2.28, "tensor": [[2.77, 0, 0.27], [0, 2.24, 0], [0.19, 0, 1.83]]}, {"site": "Ca", "mean": 2.23, "tensor": [[1.67, 0, -0.21], [0, 2.29, 0], [-0.15, 0, 2.74]]}, {"site": "Sn", "mean": 3.72, "tensor": [[3.27, 0, -0.37], [0, 4.45, 0], [-0.37, 0, 3.45]]}, {"site": "Se1", "mean": -2.58, "tensor": [[-2.86, 0, 0.46], [0, -2.25, 0], [0.47, 0, -2.63]]}, {"site": "Se2", "mean": -2.86, "tensor": [[-2.44, 0, -0.38], [0, -3.36, 0], [-0.39, 0, -2.78]]}], "infrared_active_frequencies_cm-1": [48, 62, 66, 76, 92, 104, 119, 131, 135, 136, 149, 157, 164, 188, 204], "permittivity_that_each_adds": [6.32, 0.43, 0.18, 1.79, 0.83, 0.27, 0.21, 1.64, 1.04, 0.92, 0.93, 0.24, 0.82, 0.27, 0.13], "other_optical_frequencies_cm-1": [115, 115, 125, 126, 150, 152], "highest_polar_longitudinal_frequency_cm-1": 227}, "structure": {"cell": {"a": 7.47, "b": 4.32, "c": 7.512, "beta": 109.41}, "sites": [["Sr", "1a", 0, 0, 0], ["Sr", "1f", 0, 0.5, 0.5], ["Ca", "1e", 0.5, 0.5, 0], ["Sn", "1g", 0.5, 0, 0.5], ["Se", "2m", 0.2611, 0, 0.7567], ["Se", "2n", 0.2586, 0.5, 0.2489]], "relaxed_in": "r²SCAN+rVV10", "starting_structure": "a calculated one from the Alexandria database"}, "ground_state": {"method": "r²SCAN+rVV10", "program": "dft", "energy_above_hull_meV_per_atom": 43, "magnetic_order": "none"}, "notes_on_the_results": {"notes": ["Of the 16.0 that the ions add to the mean permittivity, 6.32 comes from the vibration at 48 cm⁻¹ (kinetic energy 79% Sn and 12% Se), 1.79 from that at 76 cm⁻¹ (61% Sn and 20% Se) and 1.64 from that at 131 cm⁻¹ (51% Sr and 44% Se). The polar vibrations' mean frequency, weighted by what each adds and taken over inverse squares, is 67 cm⁻¹.", "The lowest optical vibration's kinetic energy is 79% Sn and 12% Se, and the highest one's 74% Ca and 17% Sr.", "The structure's symmetry forbids piezoelectricity."]}, "run_times": {"this_property": ["r²SCAN+rVV10 finite-difference Γ-point phonons with their ground state (8 atoms, 80 k-points): 42 s on 16 vCPUs (AMD EPYC).", "r²SCAN DFPT permittivity and Born charges with their ground state (8 atoms, 80 k-points, further k-points of its own for the field's response): 47 s on 16 vCPUs (AMD EPYC).", "Together these used 24 vCPU-minutes."]}}